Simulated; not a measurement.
{"film": "amorphous Ga–Zn oxide (Ga:Zn = 5:1)", "defect": "none", "method": "Plane-wave PAW DFT in VASP 6.6.1, with the potentials In_d, Ga_d_GW, Zn, O and H, at 450 eV, in a periodic amorphous cell of about 72 metal atoms, made self-consistent at the one k-point (¼, ¼, ¼). Each run begins with a rough one in PBEsol, which in a charged cell gives a BRMIX warning, as it starts from neutral atoms. Every run is a single point at a structure that r²SCAN relaxed in our DFT code, in a cell that a learned potential had quenched. The O K edge is the absorption of X-rays by one O's 1s electron, in the dipole approximation, as the mean of three polarisations. The cell is made self-consistent, without spin, with a whole 1s electron or half of one taken from that O and from the cell, in the meta-GGA r²SCAN or LAK. With that density held, the empty levels are found at four special k-points. A line's energy is its level, plus the cost in total energy of the whole hole in the same functional, plus one constant for each method, which puts crystalline ZnO's highest peak at 537.6 eV, the median of seven published spectra, which span 1.1 eV. Lines are Gaussians, 1 eV wide at half height, and there are no vibrations or excitations of a second electron. Everything is for 528 to 548 eV. The edge is where the cross-section first reaches 0.25 Mb, the mean energy is weighted by it, and a peak is a maximum that stands out by 3% of the highest. An initial-state shift is the depth of r²SCAN's 1s level with no hole, less the mean in the perfect cell. The O were drawn at random. In, Ga and Zn count as bonded to O within 2.65, 2.35 and 2.5 Å, and to H within 2.45, 2.2 and 2.25, and H to O within 1.3.", "film's_making": "The film is modelled by 8 cubic, periodic and stoichiometric cells of 174 atoms, with no surface and no hydrogen of their own. A learned potential cooled each from a melt, at 10 K/ps from 1,900 to 700 K, at no pressure. r²SCAN relaxed the cells to zero pressure, though a cube keeps a shear stress of about 1 GPa, and aged them: it put a vacancy (neutral, and +2) or a proton at each O, or a hydride beside each metal atom, relaxed, undid that and relaxed again, and kept any form that was over 0.04 eV lower with no O–O or metal–metal bond. A wider search can still find lower ones. A sputtered or ALD film isn't made so, and its structure may differ.", "known_errors": "At three sites in r²SCAN with a whole hole, a 3×3×3 mesh in place of the four k-points changed the cross-section by 1% on average, and moved the edge and peaks by at most 0.1 eV, though a faint peak can come or go. No larger cell was tried, and no second code has repeated a spectrum.", "lab_check": "Six measured peaks of crystalline β-Ga₂O₃, In₂O₃ and Mg(OH)₂ were compared with our nearest ones. On the scale that we had fixed beforehand, from the highest peaks of ZnO and MgO, r²SCAN's with a whole hole were 1.0 eV off on average, or 30% of the peaks' spacing, which misses our bar of 15%. That matched different peaks of MgO, so after seeing the spectra we set the scale here on ZnO alone. On it the miss is 0.5 eV (15%) with a whole hole in either functional, which is no fresh test. Half a hole does as well on the oxides, but gives no separate first peak in the hydroxide. The heights weren't checked, and we found no measured spectrum of a film like these or of a defect.", "series": "O K edges: perfect cells of amorphous Ga–Zn oxide (Ga:Zn = 5:1)", "cell": {"name": "cell 3", "atoms": "Ga60 Zn12 O102", "side_Å": 12.83, "film's_density_g/cm³": 5.2}, "atoms": [{"O": "atom 160", "neighbours_(and_how_many_O_each_metal_has)": "Ga at 1.79 Å (4 O), Zn at 1.94 Å (5 O), Ga at 1.97 Å (6 O)", "initial-state_shift_in_r²SCAN_eV": -0.32, "cross-section_in_Mb_at_every_0.5_eV_from_528_eV": {"r²SCAN, whole hole": "0.00 0.00 0.00 0.00 0.00 0.00 0.03 0.12 0.25 0.41 0.57 0.69 0.75 0.86 1.03 1.04 0.88 0.70 0.74 0.87 0.83 0.69 0.56 0.54 0.61 0.60 0.52 0.49 0.51 0.47 0.41 0.38 0.38 0.38 0.38 0.40 0.40 0.43 0.46 0.43 0.40"}, "peaks_in_eV_(and_Mb)": {"r²SCAN, whole hole": "535.2 (1.06), 537.6 (0.88), 540.2 (0.62), 547.0 (0.46)", "r²SCAN, half a hole": "535.5 (1.12), 537.8 (1.04), 539.9 (0.82), 541.7 (0.68)", "LAK, whole hole": "535.2 (1.07), 537.5 (0.82), 540.1 (0.58), 542.1 (0.50), 547.0 (0.45)"}, "edge_eV": {"r²SCAN, whole hole": 532.0, "r²SCAN, half a hole": 532.24, "LAK, whole hole": 531.87}, "mean_energy_eV": {"r²SCAN, whole hole": 538.92, "r²SCAN, half a hole": 539.33, "LAK, whole hole": 538.87}}, {"O": "atom 151", "neighbours_(and_how_many_O_each_metal_has)": "Ga at 1.82 Å (4 O), Ga at 1.87 Å (4 O), Ga at 2.06 Å (5 O)", "initial-state_shift_in_r²SCAN_eV": 0.33, "cross-section_in_Mb_at_every_0.5_eV_from_528_eV": {"r²SCAN, whole hole": "0.00 0.00 0.00 0.00 0.00 0.00 0.00 0.02 0.10 0.18 0.35 0.67 0.98 1.14 1.11 0.94 0.90 1.00 1.05 0.90 0.77 0.77 0.70 0.59 0.53 0.53 0.54 0.52 0.46 0.42 0.42 0.39 0.35 0.35 0.34 0.33 0.32 0.33 0.34 0.36 0.36"}, "peaks_in_eV_(and_Mb)": {"r²SCAN, whole hole": "534.6 (1.16), 536.9 (1.05)", "r²SCAN, half a hole": "534.8 (1.00), 537.2 (1.17), 541.0 (0.76)", "LAK, whole hole": "534.6 (1.12), 536.8 (1.03)"}, "edge_eV": {"r²SCAN, whole hole": 532.76, "r²SCAN, half a hole": 532.8, "LAK, whole hole": 532.72}, "mean_energy_eV": {"r²SCAN, whole hole": 538.74, "r²SCAN, half a hole": 539.22, "LAK, whole hole": 538.73}}, {"O": "atom 142", "neighbours_(and_how_many_O_each_metal_has)": "Ga at 1.83 Å (5 O), Ga at 1.84 Å (4 O), Zn at 2.11 Å (5 O)", "initial-state_shift_in_r²SCAN_eV": -0.1, "cross-section_in_Mb_at_every_0.5_eV_from_528_eV": {"r²SCAN, whole hole": "0.00 0.00 0.00 0.00 0.00 0.00 0.01 0.06 0.15 0.27 0.43 0.68 0.99 1.14 1.14 1.10 1.02 0.96 0.90 0.79 0.77 0.76 0.64 0.53 0.50 0.51 0.49 0.46 0.42 0.40 0.38 0.36 0.37 0.36 0.29 0.26 0.29 0.29 0.29 0.30 0.31"}, "peaks_in_eV_(and_Mb)": {"r²SCAN, whole hole": "534.7 (1.15)", "r²SCAN, half a hole": "536.4 (1.23)", "LAK, whole hole": "534.6 (1.12)"}, "edge_eV": {"r²SCAN, whole hole": 532.43, "r²SCAN, half a hole": 532.58, "LAK, whole hole": 532.42}, "mean_energy_eV": {"r²SCAN, whole hole": 538.43, "r²SCAN, half a hole": 538.92, "LAK, whole hole": 538.39}}, {"O": "atom 84", "neighbours_(and_how_many_O_each_metal_has)": "Ga at 1.82 Å (4 O), Ga at 1.88 Å (4 O), Zn at 1.99 Å (4 O)", "initial-state_shift_in_r²SCAN_eV": 0.45, "cross-section_in_Mb_at_every_0.5_eV_from_528_eV": {"r²SCAN, whole hole": "0.00 0.00 0.00 0.00 0.00 0.00 0.00 0.01 0.05 0.13 0.38 0.81 1.15 1.28 1.24 1.07 0.84 0.81 0.95 0.96 0.78 0.66 0.60 0.52 0.43 0.36 0.35 0.38 0.40 0.42 0.46 0.49 0.48 0.43 0.38 0.38 0.42 0.42 0.36 0.33 0.33"}, "peaks_in_eV_(and_Mb)": {"r²SCAN, whole hole": "534.6 (1.28), 537.3 (0.99), 543.6 (0.50), 546.2 (0.43)", "r²SCAN, half a hole": "535.2 (1.33), 537.3 (1.23), 543.4 (0.60), 545.9 (0.52)", "LAK, whole hole": "534.3 (1.24), 537.1 (0.88), 543.6 (0.49), 546.2 (0.40)"}, "edge_eV": {"r²SCAN, whole hole": 532.8, "r²SCAN, half a hole": 532.81, "LAK, whole hole": 532.71}, "mean_energy_eV": {"r²SCAN, whole hole": 538.75, "r²SCAN, half a hole": 539.23, "LAK, whole hole": 538.66}}, {"O": "atom 111", "neighbours_(and_how_many_O_each_metal_has)": "Ga at 1.89 Å (4 O), Ga at 1.92 Å (4 O), Ga at 1.97 Å (6 O), Zn at 2.07 Å (6 O)", "initial-state_shift_in_r²SCAN_eV": 0.45, "cross-section_in_Mb_at_every_0.5_eV_from_528_eV": {"r²SCAN, whole hole": "0.00 0.00 0.00 0.00 0.00 0.00 0.00 0.00 0.01 0.05 0.12 0.27 0.53 0.91 1.27 1.42 1.25 0.95 0.81 0.79 0.83 0.89 0.88 0.88 0.85 0.77 0.64 0.50 0.48 0.52 0.53 0.52 0.48 0.40 0.32 0.27 0.25 0.25 0.28 0.30 0.32"}, "peaks_in_eV_(and_Mb)": {"r²SCAN, whole hole": "535.5 (1.42), 538.6 (0.89), 542.8 (0.54)", "r²SCAN, half a hole": "535.8 (1.35), 539.5 (1.16), 543.4 (0.73)", "LAK, whole hole": "535.5 (1.35), 538.5 (0.86), 542.8 (0.52)"}, "edge_eV": {"r²SCAN, whole hole": 533.45, "r²SCAN, half a hole": 533.57, "LAK, whole hole": 533.42}, "mean_energy_eV": {"r²SCAN, whole hole": 539.07, "r²SCAN, half a hole": 539.59, "LAK, whole hole": 539.08}}, {"O": "atom 96", "neighbours_(and_how_many_O_each_metal_has)": "Ga at 1.83 Å (4 O), Zn at 1.91 Å (4 O), Ga at 1.91 Å (5 O)", "initial-state_shift_in_r²SCAN_eV": -0.27, "cross-section_in_Mb_at_every_0.5_eV_from_528_eV": {"r²SCAN, whole hole": "0.00 0.00 0.00 0.00 0.00 0.00 0.00 0.02 0.10 0.30 0.63 0.91 1.01 0.96 0.96 0.97 0.85 0.74 0.73 0.70 0.61 0.57 0.58 0.51 0.47 0.53 0.57 0.58 0.57 0.49 0.45 0.48 0.51 0.47 0.40 0.34 0.30 0.31 0.36 0.40 0.44"}, "peaks_in_eV_(and_Mb)": {"r²SCAN, whole hole": "534.0 (1.01), 541.5 (0.58), 543.9 (0.51)", "r²SCAN, half a hole": "535.5 (1.06), 538.6 (0.78), 541.5 (0.71), 543.9 (0.62)", "LAK, whole hole": "533.9 (0.97), 541.1 (0.56), 544.1 (0.47)"}, "edge_eV": {"r²SCAN, whole hole": 532.41, "r²SCAN, half a hole": 532.36, "LAK, whole hole": 532.31}, "mean_energy_eV": {"r²SCAN, whole hole": 538.89, "r²SCAN, half a hole": 539.24, "LAK, whole hole": 538.81}}, {"O": "atom 122", "neighbours_(and_how_many_O_each_metal_has)": "Ga at 1.88 Å (5 O), Zn at 1.91 Å (4 O), Ga at 2.01 Å (5 O)", "initial-state_shift_in_r²SCAN_eV": -0.64, "cross-section_in_Mb_at_every_0.5_eV_from_528_eV": {"r²SCAN, whole hole": "0.00 0.00 0.00 0.00 0.00 0.01 0.04 0.11 0.25 0.48 0.73 0.90 0.90 0.79 0.68 0.59 0.55 0.56 0.58 0.62 0.67 0.76 0.89 0.97 0.92 0.83 0.77 0.70 0.57 0.51 0.52 0.48 0.41 0.36 0.32 0.26 0.22 0.21 0.23 0.26 0.29"}, "peaks_in_eV_(and_Mb)": {"r²SCAN, whole hole": "533.7 (0.92), 539.5 (0.98)", "r²SCAN, half a hole": "534.0 (0.95), 539.8 (1.12)", "LAK, whole hole": "533.7 (0.84), 539.5 (0.91)"}, "edge_eV": {"r²SCAN, whole hole": 531.99, "r²SCAN, half a hole": 532.05, "LAK, whole hole": 531.86}, "mean_energy_eV": {"r²SCAN, whole hole": 538.75, "r²SCAN, half a hole": 539.14, "LAK, whole hole": 538.74}}, {"O": "atom 120", "neighbours_(and_how_many_O_each_metal_has)": "Ga at 1.82 Å (4 O), Ga at 1.83 Å (4 O), Zn at 2.02 Å (5 O)", "initial-state_shift_in_r²SCAN_eV": 0.31, "cross-section_in_Mb_at_every_0.5_eV_from_528_eV": {"r²SCAN, whole hole": "0.00 0.00 0.00 0.00 0.00 0.00 0.00 0.02 0.08 0.16 0.34 0.70 1.15 1.35 1.33 1.23 1.02 0.90 0.81 0.69 0.64 0.64 0.58 0.54 0.50 0.43 0.39 0.38 0.38 0.39 0.41 0.41 0.35 0.30 0.28 0.29 0.33 0.37 0.36 0.37 0.38"}, "peaks_in_eV_(and_Mb)": {"r²SCAN, whole hole": "534.6 (1.35)", "r²SCAN, half a hole": "535.8 (1.50), 538.2 (0.92)", "LAK, whole hole": "534.5 (1.35), 543.1 (0.39)"}, "edge_eV": {"r²SCAN, whole hole": 532.8, "r²SCAN, half a hole": 532.93, "LAK, whole hole": 532.74}, "mean_energy_eV": {"r²SCAN, whole hole": 538.51, "r²SCAN, half a hole": 538.95, "LAK, whole hole": 538.43}}], "mean_spectrum_of_those_atoms": {"cross-section_in_Mb_at_every_0.5_eV_from_528_eV": {"r²SCAN, whole hole": "0.00 0.00 0.00 0.00 0.00 0.00 0.01 0.05 0.12 0.25 0.44 0.71 0.93 1.05 1.09 1.04 0.91 0.83 0.82 0.79 0.74 0.72 0.68 0.64 0.60 0.57 0.53 0.50 0.47 0.45 0.45 0.44 0.42 0.38 0.34 0.32 0.32 0.33 0.33 0.34 0.35", "r²SCAN, half a hole": "0.00 0.00 0.00 0.00 0.00 0.00 0.02 0.05 0.11 0.22 0.38 0.55 0.70 0.85 1.03 1.11 1.08 1.00 0.96 0.95 0.94 0.91 0.86 0.84 0.79 0.74 0.70 0.65 0.62 0.59 0.57 0.56 0.53 0.47 0.41 0.38 0.38 0.39 0.39 0.40 0.40", "LAK, whole hole": "0.00 0.00 0.00 0.00 0.00 0.00 0.02 0.06 0.14 0.26 0.47 0.72 0.93 1.03 1.06 1.01 0.89 0.81 0.79 0.74 0.69 0.68 0.65 0.61 0.57 0.54 0.51 0.48 0.46 0.44 0.44 0.43 0.41 0.37 0.33 0.31 0.31 0.32 0.33 0.34 0.35"}, "peaks_in_eV_(and_Mb)": {"r²SCAN, whole hole": "535.0 (1.09)", "r²SCAN, half a hole": "535.6 (1.12)", "LAK, whole hole": "534.9 (1.06)"}, "edge_eV": {"r²SCAN, whole hole": 532.51, "r²SCAN, half a hole": 532.59, "LAK, whole hole": 532.45}, "mean_energy_eV": {"r²SCAN, whole hole": 538.76, "r²SCAN, half a hole": 539.21, "LAK, whole hole": 538.72}}, "run_times": ["r²SCAN ground state, with core levels and field gradients, in VASP (174 atoms): 633 s on 16 vCPUs (Intel Xeon).", "r²SCAN single point with a core hole, and its absorption at that density, in VASP, 8 runs (174 atoms): 1,437 to 4,026 s each on 16 vCPUs (AMD EPYC, Intel Xeon).", "r²SCAN single point with half a core hole, and its absorption at that density, in VASP, 8 runs (174 atoms): 1,262 to 2,251 s each on 16 vCPUs (AMD EPYC, Intel Xeon).", "LAK single point with a core hole, and its absorption at that density, in VASP, 8 runs (174 atoms): 1,486 to 2,600 s each on 16 vCPUs (AMD EPYC, Intel Xeon).", "LAK ground state, with core levels and field gradients, in VASP (174 atoms): 812 s on 16 vCPUs (AMD EPYC)."]}